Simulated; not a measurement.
{"formula": "TiRhPdGe", "space_group": "I-4m2", "property": "optical response and colour of a metal", "method": {"name": "r²SCAN", "program": "dft", "known_error": "In our tests on 21 metals, its reflectance near 633 nm missed the measured one by 4 percentage points in the median, but by 19 to 28 in copper, TiN and AuAl₂, and in an earlier test by 38 in VN."}, "notes": ["The spectrum is that of independent particles, without local fields or spin–orbit coupling. The free electrons' damping isn't calculated, but taken as 0.1 eV. The transitions between bands are smeared by 0.1 eV, and their lifetimes, which would smooth peaks and dips, are left out.", "A reflectance is a flat surface's at normal incidence, and the colour is that of its mirror reflection in daylight. They and ε are means over polarisations. The film is free-standing and has that mean ε, and the sunlight is AM1.5G. The sphere is far smaller than the wavelength, and a value for a range is a mean over photon energy.", "These are the figures of the magnetic order that is given, and can change much with that order. The plasma energy and colour can be far off if the moments are false.", "The lowest plasmon is taken as the first energy at which ε₁ rises through zero with an ε₂ under 2, or under 5 if that zero is sharp. The strongest peak of energy loss can lie far higher. Over 8 eV ε₁ often grazes zero, so the plasmon can be many eV wide, and another zero could have counted. Its energy hasn't been tested against measurement."], "caution": "The crystal's structure or ground state is in some doubt; see the notes after the results.", "structure": {"cell": {"a": 3.902, "c": 7.595}, "sites": [["Ti", "2a", 0, 0, 0], ["Rh", "2c", 0, 0.5, 0.25], ["Pd", "2d", 0, 0.5, 0.75], ["Ge", "2b", 0, 0, 0.5]], "relaxed_in": "r²SCAN", "starting_structure": "a calculated one from the Alexandria database"}, "values": {"unscreened_plasma_energy_of_free_electrons_eV": 3.03, "least_unscreened_plasma_energy_over_polarisations_eV": 2.93, "polarisation_of_plasmon_and_onset": "none, as they are those of the mean ε", "lowest_plasmon_eV": 14.01, "interband_onset_eV": null, "reflectance_percent": {"450 nm": 53, "550 nm": 54, "633 nm": 52, "650 nm": 52}, "permittivity_at_633_nm": {"ε1": 8.6, "ε2": 23}, "interband_ε2": {"0.5 eV": 38, "0.75 eV": 35, "1 eV": 31, "1.25 eV": 25, "1.5 eV": 25, "2 eV": 22, "3 eV": 20, "5 eV": 8.2}, "colour_CIELAB": {"L*": 78, "a*": -2, "b*": 1, "C*": 2}, "sunlight_absorbed_by_an_opaque_piece_percent": 46, "daylight_through_a_10_nm_film_percent": 18, "width_of_hyperbolic_range_eV": 0.0, "absorption_of_a_small_sphere_in_water_um2_per_um3": {"400 to 700 nm": 9.9, "700 to 1350 nm": 4.6}, "mean_interband_ε2_from_800_to_2500_nm": 30}, "ground_state": {"method": "r²SCAN", "program": "dft", "energy_above_hull_meV_per_atom": 78, "magnetic_order": "antiferromagnetic", "kind_of_order_is_decided_in_this_method": false}, "notes_on_the_results": {"notes": ["The free electrons' plasma energy is 3.03 eV (3.0 across c and 3.1 along c). The mean ε₁ first rises through zero at 0.62 eV, but with an ε₂ of 36 that is too damped to count as a plasmon. The lowest zero that is sharp, or has little loss, is the plasmon at 14.01 eV.", "Up to 8 eV, the mean ε₂ of the transitions between bands has a local peak of 9.2 at 6.3 eV. It is already over 1 at 0.3 eV, the lowest energy that is looked at, so no onset is given. A clear window, in which it stays under 1 just above the plasmon, is looked for only where the plasmon lies under 5 eV.", "At 633 nm, by axis, ε is 14 + 18i across c and −2.1 + 32i along c. Depending on the polarisation, it reflects 47% across c and 62% along c, a contrast of 15 points.", "The absorption of a small sphere of it in water has no strong, clear peak between 0.5 and 5 eV, but rises to 65 μm² per μm³ by 5 eV. The sphere's plasmon needs ε₁ near −3.5 and a small ε₂.", "From 1.86 eV to 2.45 eV, ε₁ is negative for one polarisation and positive for another, and that is the widest of several such stretches. But to count as hyperbolic it has to be larger in size than ε₂ in both, and no such range is 0.05 eV wide. Within that stretch it comes nearest at 2.24 eV, where ε is 15 + 24i across c and −2.7 + 23i along c.", "The remaining notes are on the crystal's structure and ground state.", "The magnetic order is undecided, since the lowest states are too close to rank with confidence. Only some starts reach its moments, and DFT often gives such a metal moments that the real one lacks, so this one's may not be real."]}, "run_times": {"this_property": ["r²SCAN single point with independent-particle optics (8 atoms, 1,728 k-points, 129 bands, k·p interpolation between the k-points, spin-polarised): 5.0 min on 16 vCPUs (AMD EPYC)."]}}